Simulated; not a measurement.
{"material": "amorphous SiO₂/largely crystalline HfO₂ with an oxide layer of 75% Be and 25% Sc", "family": "dipole layers between amorphous silica and largely crystalline hafnia", "design": {"dopant": "Sc", "codopant": "Be", "share": 75}, "added_cations_1e14_per_cm2": {"Be": 5.44, "Sc": 1.81}, "method": "Learned potentials made this structure. NEP89 quenched the two films, and PET-MAD relaxed them, and then, with every mass set to 25 u, melted the middle of the stack at 5000 K, held it at 3200 K for 4.5 ps, cooled it to 1400 K in 9 ps and then to 100 K, and relaxed it. r²SCAN at 500 eV (PAW, Γ point, dipole correction) then relaxed it for up to 12 steps, towards 0.12 eV/Å. Atoms tagged 0 stayed where the potentials put them, and those tagged 2 moved as one body. The undoped stacks' and crystalline oxides' values were calculated beforehand in the DFT code, with the same PAW files. A threshold shift is the vacuum step of a blank, which is the same stack with a layer of HfO₂, less this stack's.", "check_against_measurements": "This method missed its check: for six elements, differences between mean shifts were 0.32 V off, where 0.25 was allowed and predicting no change gives 0.44. That supports a large change's direction, and not its size. The other quantities are unchecked. No measured shift was compared for Be. Measured with Sc alone, in other stacks: −0.05 V for a whole film of its oxide, with fixed charge taken out (Adachi et al., ECS Transactions 11(4), 157, 2007).", "limits": "There is no silicon channel, gate metal or fixed charge, and the layer was put at the interface by hand. The potentials have no explicit long-range electrostatics. PET-MAD's energies favour large dipoles more than r²SCAN's do, so it probably exaggerates differences between layers. The slab's free faces can set its gap. The melt's height is fixed by an assumed volume for each oxide, which the added thickness mostly repeats.", "note": "This is one small glass. Its step scatters from glass to glass by 0.6 to 1.2 V, depending on the layer, so only the mean of many is a prediction. A state's shares are as the DFT code divides it among the atoms, and another division would give other shares.", "zero_of_the_shifts": "The blank only adds HfO₂ to HfO₂, which should shift nothing, yet its vacuum step lies 0.26 ± 0.05 V from that of the stack with no layer, for an unknown cause. So the zero of these shifts is unsure by about that much, and those from the blank were mostly more negative than the measured ones.", "threshold_shift_of_all_cells_V": {"mean": 0.051, "standard_error": 0.065, "cells": 128, "mean_from_the_stack_with_no_layer": 0.316}, "r2SCAN": {"vacuum_step_hafnia_less_silica_eV": -2.166, "slab_gap_eV": 3.885, "highest_filled_state_shares": {"O": 0.94, "Si": 0.03, "Hf": 0.0, "Be": 0.03, "Sc": 0.0}, "lowest_empty_state_shares": {"O": 0.4, "Si": 0.0, "Hf": 0.6, "Be": 0.0, "Sc": 0.0}, "threshold_shift_V": 0.47, "largest_force_left_eV_per_angstrom": 0.049, "dopants": {"Be": {"effective_coordination_number": 2.85, "oxygen_bond_angstrom": 1.544, "share_of_its_oxygens_on_Si": 0.59, "share_of_its_oxygens_on_Hf": 0.35}, "Sc": {"effective_coordination_number": 4.03, "oxygen_bond_angstrom": 2.014, "share_of_its_oxygens_on_Si": 0.67, "share_of_its_oxygens_on_Hf": 0.33}}, "Si_O_Si_bridges": 42, "oxygens_on_one_Si": 13, "O_O_bonds": 0}, "structure_from_the_learned_potentials": {"cell_angstrom": [10.5, 10.5, 28.0], "elements": "O O O O O Si Si O O O O O O O Si O O Si O O O Si Si Si Si O O Si O O O Si O Si O O O O O O O Si O O O Si O Si O O Si Si O O Si O Si O O Si Si O O O Si O Si O O Si O Si O O O O Hf Hf O Hf Hf O O O O O O O O Hf O O Hf Hf O Hf O Hf Hf O O O Hf O Hf Hf O Hf O Hf O O O O Hf O Hf Hf O Hf O Hf O Hf O O O O O O O O O O O O O O O Hf Hf Hf O O O Be Sc O O Sc O O Be Be O O O Be Be O Be", "tags": "00010000110000011110000101110100111110010010011010111110110100111001111021121221221111122221212221111121122211212212122211121112221211222121211211111111111111111", "positions_angstrom": [[8.595, 2.858, 5.306], [7.49, 2.323, 7.616], [4.572, 2.184, 7.9], [1.675, 6.825, 11.812], [8.938, 7.068, 8.557], [7.246, 3.088, 6.207], [4.482, 1.883, 6.311], [7.182, 4.684, 6.489], [6.019, 0.715, 12.77], [5.969, 0.077, 8.71], [0.291, 10.341, 7.97], [3.583, 8.041, 5.854], [9.866, 8.601, 6.264], [5.073, 6.066, 6.418], [10.054, 2.414, 5.908], [0.103, 5.563, 15.364], [1.936, 1.919, 12.984], [4.974, 1.218, 9.187], [3.703, 0.457, 9.915], [5.875, 2.416, 5.627], [7.478, 7.368, 6.456], [3.532, 6.531, 6.458], [8.811, 2.454, 8.538], [1.571, 8.443, 11.844], [6.568, 6.095, 6.992], [8.639, 3.633, 9.59], [1.838, 9.006, 10.312], [3.037, 3.137, 13.38], [2.935, 6.519, 7.978], [3.186, 5.121, 10.254], [10.207, 0.818, 5.57], [3.209, 9.513, 6.441], [2.942, 6.136, 15.612], [9.586, 9.856, 12.094], [10.131, 0.79, 12.675], [4.434, 2.588, 12.75], [8.932, 1.118, 9.401], [2.65, 5.409, 5.644], [6.499, 6.269, 8.613], [5.652, 2.113, 10.403], [4.184, 0.282, 6.066], [2.167, 3.931, 6.185], [0.822, 5.738, 9.337], [8.343, 9.506, 8.083], [10.048, 2.59, 7.518], [7.39, 6.844, 9.903], [2.512, 4.478, 12.684], [9.527, 10.202, 8.98], [8.729, 6.07, 10.61], [0.786, 3.398, 5.482], [2.868, 5.742, 11.745], [0.29, 2.241, 13.036], [9.651, 9.609, 10.467], [4.14, 6.546, 12.323], [9.816, 4.166, 15.184], [2.064, 4.099, 7.82], [3.289, 9.382, 9.665], [2.572, 9.3, 12.737], [1.741, 9.798, 5.846], [5.806, 2.161, 11.997], [8.673, 8.107, 7.288], [3.147, 9.31, 8.044], [0.101, 8.689, 12.513], [6.302, 6.445, 11.106], [5.183, 7.534, 11.549], [3.262, 2.797, 5.78], [2.335, 5.307, 8.89], [7.167, 8.446, 10.015], [5.741, 8.566, 12.685], [6.613, 9.754, 13.304], [8.14, 9.652, 12.789], [0.245, 10.005, 6.38], [3.975, 2.684, 22.628], [4.98, 0.991, 16.913], [4.84, 7.768, 16.832], [1.533, 2.684, 22.688], [8.861, 0.929, 18.555], [2.683, 4.433, 22.262], [9.183, 7.933, 20.674], [1.061, 9.74, 17.474], [0.094, 6.182, 21.164], [9.224, 9.688, 22.624], [7.41, 7.859, 16.981], [2.232, 0.919, 17.085], [9.771, 3.674, 16.779], [5.118, 9.66, 18.832], [10.335, 2.697, 19.032], [9.223, 2.687, 22.626], [6.782, 2.685, 22.681], [2.682, 0.933, 22.261], [6.462, 0.936, 20.863], [7.766, 6.213, 18.886], [7.929, 4.435, 22.255], [3.504, 4.458, 18.607], [1.533, 9.681, 22.687], [0.096, 2.685, 21.158], [9.185, 0.941, 20.67], [1.022, 2.54, 17.397], [3.695, 0.966, 18.531], [7.832, 9.637, 18.662], [6.351, 2.763, 15.175], [2.383, 8.23, 16.775], [2.682, 7.932, 22.264], [5.043, 2.711, 18.933], [1.189, 6.358, 16.857], [5.344, 6.185, 21.154], [6.458, 4.436, 20.864], [7.929, 7.934, 22.256], [7.322, 4.547, 17.093], [6.347, 2.725, 17.254], [3.935, 0.936, 20.676], [4.371, 8.36, 10.367], [6.782, 6.186, 22.679], [3.975, 9.688, 22.633], [8.952, 7.883, 18.484], [3.934, 7.939, 20.677], [3.665, 8.002, 18.592], [7.932, 0.936, 22.253], [1.211, 0.934, 20.872], [0.098, 9.683, 21.157], [10.308, 6.025, 18.666], [8.868, 4.438, 18.538], [2.539, 9.687, 18.904], [5.345, 2.685, 21.155], [10.256, 0.824, 17.096], [5.042, 6.243, 19.045], [7.78, 2.696, 18.79], [1.209, 4.436, 20.876], [1.535, 6.182, 22.694], [3.978, 6.185, 22.63], [10.321, 9.649, 19.069], [6.783, 9.686, 22.682], [2.021, 4.322, 17.045], [10.374, 8.06, 17.019], [9.18, 4.441, 20.671], [3.931, 4.439, 20.674], [9.224, 6.184, 22.635], [2.513, 2.66, 18.858], [1.21, 7.929, 20.875], [6.414, 9.706, 17.129], [5.344, 9.686, 21.158], [6.273, 6.212, 17.464], [4.696, 4.576, 16.97], [6.46, 7.936, 20.865], [8.469, 4.274, 14.321], [9.911, 6.197, 9.475], [4.992, 1.206, 14.833], [7.454, 0.96, 17.042], [3.356, 0.386, 14.633], [8.605, 4.193, 11.416], [2.534, 6.305, 18.576], [0.156, 2.84, 14.585], [3.532, 7.461, 15.994], [7.235, 3.41, 14.108], [3.348, 3.347, 14.929], [10.23, 3.347, 12.048], [7.003, 3.161, 12.49], [2.619, 0.098, 13.424], [3.35, 4.612, 15.869], [6.335, 9.93, 14.918], [6.914, 9.522, 9.047]]}, "structure_after_r2SCAN": {"cell_angstrom": [10.5, 10.5, 28.0], "elements": "O O O O O Si Si O O O O O O O Si O O Si O O O Si Si Si Si O O Si O O O Si O Si O O O O O O O Si O O O Si O Si O O Si Si O O Si O Si O O Si Si O O O Si O Si O O Si O Si O O O O Hf Hf O Hf Hf O O O O O O O O Hf O O Hf Hf O Hf O Hf Hf O O O Hf O Hf Hf O Hf O Hf O O O O Hf O Hf Hf O Hf O Hf O Hf O O O O O O O O O O O O O O O Hf Hf Hf O O O Be Sc O O Sc O O Be Be O O O Be Be O Be", "tags": "00010000110000011110000101110100111110010010011010111110110100111001111021121221221111122221212221111121122211212212122211121112221211222121211211111111111111111", "positions_angstrom": [[8.595, 2.858, 5.306], [7.49, 2.323, 7.616], [4.572, 2.184, 7.9], [1.769, 6.697, 11.833], [8.938, 7.068, 8.557], [7.246, 3.088, 6.207], [4.482, 1.883, 6.311], [7.182, 4.684, 6.489], [6.248, 0.641, 12.519], [5.938, -0.034, 8.57], [0.291, 10.341, 7.97], [3.583, 8.041, 5.854], [9.866, 8.601, 6.264], [5.073, 6.066, 6.418], [10.054, 2.414, 5.908], [0.386, 5.521, 14.944], [2.162, 1.732, 12.704], [5.009, 1.141, 9.101], [3.788, 0.387, 9.937], [5.875, 2.416, 5.627], [7.478, 7.368, 6.456], [3.532, 6.531, 6.458], [8.811, 2.454, 8.538], [1.665, 8.31, 11.822], [6.568, 6.095, 6.992], [8.668, 3.664, 9.555], [1.906, 8.901, 10.302], [3.233, 2.965, 13.176], [2.935, 6.519, 7.978], [3.25, 5.078, 10.201], [10.207, 0.818, 5.57], [3.209, 9.513, 6.441], [3.233, 6.05, 15.203], [9.718, 9.727, 12.025], [10.295, 0.656, 12.584], [4.655, 2.519, 12.538], [8.919, 1.11, 9.414], [2.65, 5.409, 5.644], [6.499, 6.269, 8.613], [5.817, 2.045, 10.207], [4.184, 0.282, 6.066], [2.167, 3.931, 6.185], [0.845, 5.75, 9.365], [8.343, 9.506, 8.083], [10.048, 2.59, 7.518], [7.451, 6.822, 9.875], [2.641, 4.322, 12.58], [9.527, 10.202, 8.98], [8.812, 6.092, 10.609], [0.786, 3.398, 5.482], [2.974, 5.641, 11.71], [0.517, 2.099, 12.758], [9.741, 9.537, 10.409], [4.241, 6.451, 12.282], [10.118, 4.12, 14.805], [2.064, 4.099, 7.82], [3.343, 9.318, 9.65], [2.65, 9.174, 12.718], [1.741, 9.798, 5.846], [6.02, 2.092, 11.776], [8.673, 8.107, 7.288], [3.147, 9.31, 8.044], [0.184, 8.537, 12.463], [6.387, 6.373, 11.077], [5.25, 7.45, 11.471], [3.262, 2.797, 5.78], [2.335, 5.307, 8.89], [7.18, 8.426, 10.013], [5.798, 8.507, 12.586], [6.747, 9.673, 13.103], [8.281, 9.497, 12.695], [0.245, 10.005, 6.38], [4.3, 2.622, 22.208], [5.285, 0.959, 16.598], [5.129, 7.673, 16.415], [1.859, 2.621, 22.268], [9.199, 0.878, 18.142], [3.008, 4.37, 21.843], [9.508, 7.87, 20.254], [1.366, 9.681, 17.033], [0.42, 6.12, 20.744], [9.549, 9.625, 22.204], [7.713, 7.816, 16.597], [2.531, 0.865, 16.689], [10.041, 3.635, 16.387], [5.422, 9.577, 18.453], [10.662, 2.622, 18.606], [9.548, 2.625, 22.207], [7.107, 2.622, 22.261], [3.007, 0.87, 21.842], [6.788, 0.873, 20.443], [8.063, 6.165, 18.485], [8.254, 4.372, 21.835], [3.789, 4.418, 18.214], [1.858, 9.619, 22.267], [0.421, 2.622, 20.738], [9.511, 0.879, 20.25], [1.33, 2.486, 16.956], [3.968, 0.917, 18.146], [8.16, 9.584, 18.291], [6.639, 2.719, 14.864], [2.687, 8.176, 16.331], [3.007, 7.869, 21.844], [5.345, 2.674, 18.563], [1.492, 6.32, 16.43], [5.67, 6.123, 20.734], [6.784, 4.373, 20.444], [8.255, 7.871, 21.836], [7.614, 4.496, 16.706], [6.665, 2.665, 16.925], [4.26, 0.873, 20.256], [4.418, 8.257, 10.298], [7.108, 6.123, 22.26], [4.301, 9.625, 22.214], [9.258, 7.829, 18.072], [4.259, 7.876, 20.257], [3.966, 7.943, 18.169], [8.257, 0.873, 21.834], [1.536, 0.871, 20.452], [0.423, 9.62, 20.737], [10.612, 5.972, 18.266], [9.169, 4.401, 18.14], [2.837, 9.618, 18.478], [5.67, 2.622, 20.735], [10.557, 0.767, 16.656], [5.349, 6.184, 18.638], [8.106, 2.65, 18.419], [1.534, 4.373, 20.457], [1.86, 6.12, 22.275], [4.303, 6.123, 22.211], [10.647, 9.603, 18.644], [7.108, 9.623, 22.262], [2.278, 4.303, 16.682], [10.668, 7.998, 16.608], [9.505, 4.378, 20.252], [4.256, 4.376, 20.254], [9.549, 6.122, 22.215], [2.815, 2.611, 18.435], [1.536, 7.867, 20.455], [6.722, 9.66, 16.795], [5.669, 9.623, 20.738], [6.573, 6.162, 17.056], [4.965, 4.524, 16.581], [6.786, 7.873, 20.445], [8.786, 4.183, 13.895], [9.945, 6.231, 9.469], [5.226, 1.2, 14.55], [7.767, 0.91, 16.679], [3.624, 0.367, 14.307], [8.837, 4.196, 11.381], [2.824, 6.272, 18.175], [0.478, 2.78, 14.278], [3.83, 7.39, 15.553], [7.502, 3.34, 13.8], [3.57, 3.161, 14.725], [10.477, 3.164, 11.732], [7.213, 3.087, 12.245], [2.793, 0.077, 13.162], [3.626, 4.54, 15.524], [6.511, 9.898, 14.697], [6.914, 9.47, 9.005]]}, "run_times": ["melt and quench of 2 cells with the learned potential PET-MAD, 64 runs (161 atoms): 1,920 to 4,810 s each on 4 vCPUs (AMD EPYC, Intel Xeon).", "r²SCAN relaxation, 128 runs (161 atoms): 111 to 1,269 s each on 16 vCPUs (AMD EPYC, Intel Xeon).", "HSE06 single point, 4 runs (161 atoms): 605 to 812 s each on 16 vCPUs (AMD EPYC, Intel Xeon)."]}